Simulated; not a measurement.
{"formula": "Au3ZnGa", "space_group": "P2_1/m", "property": "electric field gradients and quadrupole couplings", "method": {"name": "r²SCAN", "program": "dft", "known_error": "These runs use's own PAW data, which differ from the ground state's."}, "notes": ["The gradients are for atoms at rest. Vzz is the tensor's principal value of largest size. A coupling is the size of eQVzz/h, for the isotope's tabulated quadrupole moment Q (Stone, IAEA, INDC(NDS)-0833, 2021). A site's number counts its element's sites in the structure's order.", "Spin–orbit coupling is left out, which can move the gradients at and beside Au. In our tests it moved some heavy elements' by next to nothing, and Bi's in Bi₂Se₃ by over half."], "caution": "Some of these results are doubtful; see the notes after them.", "structure": {"cell": {"a": 5.637, "b": 4.275, "c": 7.338, "beta": 101.28}, "sites": [["Au", "2e", 0.093, 0.25, 0.4019], ["Au", "2e", 0.5698, 0.25, 0.6344], ["Au", "2e", 0.8187, 0.25, 0.0217], ["Zn", "2e", 0.1397, 0.25, 0.7628], ["Ga", "2e", 0.4231, 0.25, 0.1599]], "relaxed_in": "r²SCAN", "starting_structure": "a calculated one from the Alexandria database"}, "values": {"sites": {"Au1": {"Vzz_1e21_V_per_m2": 4.16, "asymmetry": 0.75, "Vzz_axis": "towards a neighbouring Ga", "isotope": "197Au", "quadrupole_coupling_size_MHz": 55.0, "highest_NQR_line_MHz": 30.0}, "Au2": {"Vzz_1e21_V_per_m2": 12.7, "asymmetry": 0.04, "Vzz_axis": "at 66° to its shortest bond (to Ga)", "isotope": "197Au", "quadrupole_coupling_size_MHz": 168, "highest_NQR_line_MHz": 84.1}, "Au3": {"Vzz_1e21_V_per_m2": 6.78, "asymmetry": 0.18, "Vzz_axis": "at 15° to its shortest bond (to Ga)", "isotope": "197Au", "quadrupole_coupling_size_MHz": 89.7, "highest_NQR_line_MHz": 45.1}, "Zn": {"Vzz_1e21_V_per_m2": 5.31, "asymmetry": 0.12, "isotope": "67Zn", "quadrupole_coupling_size_MHz": 15.7, "highest_NQR_line_MHz": 4.68}, "Ga": {"Vzz_1e21_V_per_m2": 5.31, "asymmetry": 0.84, "isotope": "69Ga", "quadrupole_coupling_size_MHz": 21.9, "highest_NQR_line_MHz": 12.2}}}, "ground_state": {"method": "r²SCAN", "program": "dft", "energy_above_hull_meV_per_atom": 44, "magnetic_order": "none"}, "notes_on_the_results": {"notes": ["At Au3, a coarser mesh of k-points changes the gradient by 7%.", "By Löwdin's projections in the DFT code, Au1's d orbitals hold 9.76 electrons, and dxy + dx²−y² − (dxz + dyz)/2 − dz² is +0.02, with z along the axis of Vzz; Au2's d orbitals hold 9.70 electrons, and dxy + dx²−y² − (dxz + dyz)/2 − dz² is −0.03, with z along the axis of Vzz; Au3's d orbitals hold 9.67 electrons, and dxy + dx²−y² − (dxz + dyz)/2 − dz² is +0.01, with z along the axis of Vzz. These counts move charge from anions to cations, so they compare only between sites with like neighbours, and to about 0.03 electron. A positive imbalance makes Vzz more positive, but uneven p orbitals, which aren't counted, often outweigh it.", "The gradient at Au1, Au2 and Au3 is less sure than the known error says. Those of linear gold(I) were 11 to 38% too small, and those of square-planar gold(III) up to 1.9 mm/s off, most of all where the measured one is near zero.", "At Zn and Ga, a coarser mesh of k-points may change the gradient by up to a quarter, or by 0.04 × 10²¹ V/m² where it is small.", "Where the asymmetry is near 1, Vzz's sign and axis say little."]}, "run_times": {"this_property": ["r²SCAN single point with electric field gradients (10 atoms, 2,240 k-points): 35 s on 16 vCPUs (Intel Xeon).", "r²SCAN single point with electric field gradients on a coarser k-mesh as a check (10 atoms, 1,080 k-points): 86 s on 4 vCPUs (Intel Xeon).", "r²SCAN single point (10 atoms, 480 k-points): 20 s on 16 vCPUs (AMD EPYC).", "Together these used 20 vCPU-minutes."]}}